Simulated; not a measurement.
{"formula": "BaFe2Si2", "space_group": "I4/mmm", "property": "plasma frequency and Fermi velocity", "method": {"name": "r²SCAN", "program": "The DFT code and BoltzTraP2 26.3.1", "known_error": "In our tests on 28 metals, its plasma frequencies missed the measured ones by 13% in the median and were mostly too high, most of all in the magnets Fe and FeSn, at 1.7 and 2.6 times the measured."}, "notes": ["BoltzTraP2 interpolated the bands from 366 irreducible k-points. The sums over the Fermi surface are at 300 K, without spin–orbit coupling. The plasma frequency is Drude's, unscreened. All electrons are taken to have one mean free path λ, which isn't calculated. Correlations that make electrons heavier are left out.", "These are the figures of the magnetic order that is given, and can change much with that order.", "The remaining notes are on the crystal's structure and ground state.", "r²SCAN puts the magnetic metals Cr, Fe and Co too low in energy beside many of their compounds, so one that has been made can seem unstable, most of all where that element is among its competing phases.", "r²SCAN can give a metal moments that are too large, or that the real one lacks, and can choose the wrong order."], "caution": "The crystal's structure or ground state is in some doubt; see the notes after the results.", "values": {"plasma_frequency_eV": 1.52, "rms_fermi_velocity_1e5_m_per_s": 2.24, "resistivity_times_mean_free_path_1e-16_ohm_m2": 50.2, "lowest_plasma_frequency_eV": 0.83, "highest_plasma_frequency_eV": 1.76, "resistivity_times_mean_free_path_along_best_axis_1e-16_ohm_m2": 36.5, "resistivity_times_mean_free_path_along_worst_axis_1e-16_ohm_m2": 200}, "structure": {"cell": {"a": 4.184, "c": 11.596}, "sites": [["Ba", "2a", 0, 0, 0], ["Fe", "4d", 0, 0.5, 0.25], ["Si", "4e", 0, 0, 0.3341]], "relaxed_in": "r²SCAN", "starting_structure": "a calculated one from the Alexandria database"}, "ground_state": {"method": "r²SCAN", "program": "dft", "energy_above_hull_meV_per_atom": 139, "magnetic_order": "antiferromagnetic"}, "notes_on_the_results": {"notes": ["The plasma frequency is 1.76 eV in the ab plane and 0.83 along c, with a root mean square of 1.52. On their own k-mesh, these sums have 0.36 states per eV and atom at the Fermi level.", "The resistivity times λ is 36.5 × 10⁻¹⁶ Ω m² in the ab plane and 200 along c, with a harmonic mean of 50.2.", "The remaining notes are on the crystal's structure and ground state.", "In its magnetic order, a distortion shifts atoms by up to 0.02 Å, which is averaged out in the structure that is given."]}, "run_times": {"this_property": ["r²SCAN single point with band energies, 7 runs (20 atoms, 288 k-points, spin-polarised): from 27 s (bands at 63 k-points) to 3.9 min (bands at 320 k-points) on 16 vCPUs, summing to 10 min.", "BoltzTraP2, band interpolation and Boltzmann transport, 4 runs (20 atoms, 36 bands): from 5 s (36 irreducible k-points) to 8 s (366 irreducible k-points) on 4 vCPUs (AMD EPYC), summing to 24 s.", "Together these used 2.8 vCPU-hours."]}}